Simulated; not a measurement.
{"formula": "LaAg2F6", "space_group": "C2/m", "property": "magnetic ground state among collinear orders", "method": {"name": "r²SCAN", "program": "dft", "known_error": "On oxides and halides that come out as metals without a U in our tests, it told rightly whether a magnet has a net moment or is an antiferromagnet in 25 of 44, and gave moments to 32 of 38 that have no magnetic order. Its competing phases and elements may have used any of our builds. Put on one zero, their energies agreed within 0.13 meV per atom in nine of ten, but about one magnetic run in fifty ended in another state."}, "notes": ["The moments are spins alone, and a site's is that within a sphere whose radius is about 0.4 of its atom's shortest bond.", "A label such as F1 counts that element's sites, in the structure's order.", "Without a U, r²SCAN can turn an insulating oxide or halide with moments into a metal.", "r²SCAN can give a metal moments that are too large, or that the real one lacks, and can choose the wrong order."], "caution": "Some of these results are doubtful; see the notes after them.", "values": {"magnetic_order": "ferromagnetic", "kind_of_order_is_decided_in_this_method": false, "net_moment_μB_per_formula_unit": 1.0, "magnetisation_T": 0.075, "site_moments_μB": {"Ag": 0.32, "F1": 0.04, "F2": 0.07, "F3": 0.06}, "spin_polarisation_at_fermi_level_percent": -100, "whole_band_gap_of_the_insulating_spin_eV": 3.69, "list_of_orders": [{"order": "parallel spins", "energy_meV_per_magnetic_atom": 0}, {"order": "spins opposed in none of the Ag–Ag pairs at 3.61 Å, none at 3.77 Å, none at 4.27 Å and all at 5.34 Å", "energy_meV_per_magnetic_atom": 0.5}, {"order": "spins opposed in none of the Ag–Ag pairs at 3.61 Å, all at 3.77 Å, none at 4.27 Å and none at 5.34 Å", "energy_meV_per_magnetic_atom": 0.8}, {"order": "spins opposed in none of the Ag–Ag pairs at 3.61 Å, all at 3.77 Å, none at 4.27 Å and all at 5.34 Å", "energy_meV_per_magnetic_atom": 0.9}, {"order": "spins opposed in none of the Ag–Ag pairs at 3.61 Å, half at 3.77 Å, all at 4.27 Å and half at 5.34 Å", "energy_meV_per_magnetic_atom": 41}]}, "structure": {"cell": {"a": 11.763, "b": 4.274, "c": 7.569, "beta": 124.77}, "sites": [["Ag", "4i", 0.1852, 0, 0.6304], ["La", "2a", 0, 0, 0], ["F", "4i", 0.005, 0, 0.6961], ["F", "4i", 0.2439, 0, 0.3269], ["F", "4i", 0.3772, 0, 0.955]], "relaxed_in": "r²SCAN", "starting_structure": "a calculated one from the Alexandria database"}, "ground_state": {"method": "r²SCAN", "program": "dft", "energy_above_hull_meV_per_atom": 107}, "notes_on_the_results": {"notes": ["By their coarse meshes of k-points, the list's energies can be several meV off.", "The polarisation is averaged over about 0.1 eV, and is negative since it favours the minority spin.", "In a separate calculation of its elastic constants at 0 K, a strain lowered the structure's energy, so it came out mechanically unstable. These values are for it undistorted.", "Started from a learned potential's guess instead, DFT relaxes the crystal into another form, with space group C2/m and 17.34 Å³ per atom, which is 11 meV per atom lower, and which the energy above the hull doesn't count. That form is ferromagnetic, with moments of up to 0.32 μB within atomic spheres.", "The magnetic order is undecided, since the lowest states are too close to rank with confidence. One of them has opposed spins and no net moment, and the values are for another. The pairs that F bridges at over 140° are Ag–F–Ag at 4.27 Å (144°).", "This is the lowest state found from 14 collinear starts. The list's distances and energies, per Ag, are from rougher runs with fewer k-points, on the structure relaxed from parallel spins. With the full k-points, and relaxed only where that promised a gain, the best other state lies 0.5 meV per Ag higher. The list leaves out further states, from +1.3 up.", "It is a half-metal, with its gap in the majority spin."]}}